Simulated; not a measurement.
{"formula": "Ta6Rh5Pd", "space_group": "Immm", "property": "electric field gradients and quadrupole couplings", "method": {"name": "r²SCAN", "program": "our DFT code", "known_error": "In our tests on 74 crystals, 83 quadrupole couplings of various elements lay typically 10% from the measured ones, and within 25% four times in five, though small ones can be far off."}, "notes": ["The gradients are for atoms at rest. Vzz is the tensor's principal value of largest size. A coupling is the size of eQVzz/h, for the isotope's tabulated quadrupole moment Q (Stone, IAEA, INDC(NDS)-0833, 2021). A site's number counts its element's sites in the structure's order.", "Spin–orbit coupling is left out, which can move the gradients at and beside Ta. In our tests it moved some heavy elements' by next to nothing, and Bi's in Bi₂Se₃ by over half.", "The gradient at Pd is what is left of large parts that cancel. In our repeats of gradients over 0.3 × 10²¹ V/m² that passed our other checks, our DFT code's and VASP's sizes differed by over a quarter at 3 of 36 sites of Pd and 12 of 55 of Pt."], "caution": "Some of these results are doubtful; see the notes after them.", "structure": {"cell": {"a": 4.022, "b": 7.757, "c": 12.051}, "sites": [["Ta", "4g", 0, 0.245, 0], ["Ta", "8l", 0, 0.2527, 0.3323], ["Rh", "2b", 0, 0.5, 0.5], ["Rh", "4i", 0, 0, 0.1679], ["Rh", "4j", 0.5, 0, 0.3356], ["Pd", "2c", 0.5, 0.5, 0]], "relaxed_in": "r²SCAN", "starting_structure": "a calculated one from the Alexandria database"}, "values": {"sites": {"Ta1": {"Vzz_1e21_V_per_m2": 1.21, "asymmetry": 0.26, "isotope": "181Ta", "quadrupole_coupling_size_MHz": 92.7, "highest_NQR_line_MHz": 19.7}, "Ta2": {"Vzz_1e21_V_per_m2": 1.6, "asymmetry": 0.36, "isotope": "181Ta", "quadrupole_coupling_size_MHz": 122, "highest_NQR_line_MHz": 25.9}, "Rh1": {"Vzz_1e21_V_per_m2": 1.81, "asymmetry": 0.07}, "Rh2": {"Vzz_1e21_V_per_m2": null}, "Rh3": {"Vzz_1e21_V_per_m2": null}, "Pd": {"Vzz_1e21_V_per_m2": 1.31, "asymmetry": 0.38, "Vzz_axis": "along b", "isotope": "105Pd", "quadrupole_coupling_size_MHz": 21.0, "highest_NQR_line_MHz": 6.13}}}, "ground_state": {"method": "r²SCAN", "program": "our DFT code", "energy_above_hull_meV_per_atom": 35, "magnetic_order": "none"}, "notes_on_the_results": {"notes": ["In 10²¹ V/m², Vzz comes out as +0.86 (asymmetry 0.15) at Rh2 and +0.22 (asymmetry 0.75) at Rh3. That isn't given as a value, since it changes much with the k-points.", "At Pd, a coarser mesh of k-points changes the gradient by 21%.", "By Löwdin's projections, Pd's d orbitals hold 9.12 electrons, and dxy + dx²−y² − (dxz + dyz)/2 − dz² is +0.03, with z along the axis of Vzz. These counts move charge from anions to cations, so they compare only between sites with like neighbours, and to about 0.03 electron. A positive imbalance makes Vzz more positive, but uneven p orbitals, which aren't counted, often outweigh it.", "At Ta1, Ta2 and Rh1, a coarser mesh of k-points may change the gradient by up to a quarter, or by 0.04 × 10²¹ V/m² where it is small."]}, "run_times": {"this_property": ["Our DFT code, r²SCAN single point with electric field gradients, 2 runs (12 atoms): 10 s (540 k-points) and 19 s (1,080 k-points) on 16 vCPUs (AMD EPYC).", "Our DFT code, r²SCAN single point (12 atoms, 540 k-points): 17 s on 16 vCPUs (AMD EPYC).", "Together these used 12 vCPU-minutes."]}}